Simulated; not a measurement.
{"formula": "Sn2P2S6", "space_group": "Pc", "property": "vacancy", "of": {"defect": "S vacancy", "site": ["S", "2a", 0.5569, 0.2309, 0.9612], "charge": 0}, "method": {"name": "r²SCAN supercell, relaxed in a fixed cell", "program": "dft", "known_error": "In 25 pure metals the vacancy's energy was 0.3 eV from the measured one on average and up to 1.1 eV off, and five vacancies other than O's in compounds with a gap were 0.2 to 1.1 eV too low; no alloy or metallic compound was checked, and of magnetic compounds only two oxides, whose O vacancies were 0.3 and 0.9 eV too high."}, "notes": ["It is in a supercell of 60 atoms that repeats every 10.0 Å.", "In the compound the chemical potential of S is at most its element's, and wherever it is lower, the vacancy costs less by as much.", "Only the neutral defect was calculated, though in a crystal with a gap a charged one may cost less.", "An element's sites are numbered in the order in which the structure lists them.", "The values leave out spin–orbit coupling.", "The remaining notes are on the crystal's structure and ground state.", "The gap in r²SCAN is typically 20 to 30% too narrow, by our tests."], "caution": "The crystal's structure or ground state is in some doubt; see the notes after the results.", "values": {"formation_energy_with_its_atom_put_in_its_element_eV": 1.08, "the_same_with_no_atom_moved_eV": 1.49, "element_as": "orthorhombic S₈ (space group Fddd)", "change_of_net_moment_muB": 0.0}, "structure": {"cell": {"a": 6.601, "b": 7.577, "c": 11.885, "beta": 123.88}, "sites": [["Sn", "2a", 0, 0.1042, 0], ["Sn", "2a", 0.4599, 0.3623, 0.5175], ["P", "2a", 0.08, 0.3628, 0.6414], ["P", "2a", 0.3289, 0.1435, 0.7708], ["S", "2a", 0.101, 0.0527, 0.2494], ["S", "2a", 0.3121, 0.4507, 0.1524], ["S", "2a", 0.4889, 0.0681, 0.6723], ["S", "2a", 0.5569, 0.2309, 0.9612], ["S", "2a", 0.8575, 0.2513, 0.4562], ["S", "2a", 0.905, 0.4525, 0.726]], "relaxed_in": "r²SCAN", "starting_structure": "a measured one from the Crystallography Open Database"}, "ground_state": {"method": "r²SCAN", "program": "dft", "energy_above_hull_meV_per_atom": 0, "magnetic_order": "none"}, "notes_on_the_results": {"notes": ["Of the sites that DFT relaxed, the cheapest is S4.", "Relaxing moves the nearest atom, P, by 0.28 Å inwards.", "The crystal's gap in r²SCAN is 2.38 eV, and the vacancy leaves no level deep in it, and no free electrons or holes. Its filled levels lie up to about 0.2 eV above the valence band, so any electrons that it frees lie there or lower.", "A learned potential (PET-OMat) gave DFT its first guesses, and found no other low minimum by pushing the atoms around this vacancy. Also relaxed: S1, 0.03 eV higher (its largest move is Sn's 0.77 Å and its shortest new contact is S–Sn at 2.71 Å); S6, 0.04 eV higher (its largest move is Sn's 0.78 Å and its shortest new contact is S–Sn at 2.79 Å); S5, 0.05 eV higher (its largest move is Sn's 0.35 Å and its shortest new contact is S–Sn at 2.77 Å); S3 from its first guess, 0.22 eV higher; S2, 0.23 eV higher; S3 from a pushed guess, 0.26 eV higher.", "The remaining notes are on the crystal's structure and ground state.", "Its volume ends 8% larger than in the measured structure from which it began, which is beyond the usual error."]}, "run_times": {"this_property": ["The learned potential PET-OMat, relaxations of a supercell with a vacancy (59 atoms, 6 defect positions): 1.8 min on 16 vCPUs (AMD EPYC).", "r²SCAN relaxation in a fixed cell, 13 runs (4 k-points): from 22 s (59 atoms, 8 steps) to 41 s (59 atoms, 12 steps) on 16 vCPUs (AMD EPYC), summing to 6.1 min.", "r²SCAN single point, 34 runs (59 atoms): from 8 s (4 k-points) to 30 s (18 k-points) on 16 vCPUs (AMD EPYC), summing to 11 min.", "r²SCAN single point, 2 runs (20 atoms): 14 s (12 k-points) and 37 s (54 k-points) on 4 vCPUs (AMD EPYC).", "Together these used 5.2 vCPU-hours.", "Its runs, timed or not, include those on the perfect crystal, but not any shared ones behind its element's energy."]}}